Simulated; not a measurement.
{"formula": "LaCu2InO4", "space_group": "P-3m1", "property": "band gap", "method": {"name": "HSE06, without phonons or spin–orbit coupling, but for the values that name the coupling", "program": "dft", "known_error": "In our tests on 80 compounds of Cu or Ag, HSE06 missed the measured gap by 0.35 eV on average, and was usually too narrow."}, "notes": ["The remaining notes are on the crystal's structure and ground state.", "r²SCAN binds monovalent Cu in oxides too weakly against divalent Cu and the metal, by about 0.1 eV for each Cu atom in our test against measurement. So it makes Cu₂O unstable against CuO and Cu, though the real one is stable."], "structure": {"cell": {"a": 3.607, "c": 11.379}, "sites": [["La", "1a", 0, 0, 0], ["Cu", "2d", "1/3", "2/3", 0.2604], ["In", "1b", 0, 0, 0.5], ["O", "2d", "1/3", "2/3", 0.1021], ["O", "2d", "1/3", "2/3", 0.4196]], "relaxed_in": "r²SCAN", "starting_structure": "a calculated one from the Open Quantum Materials Database"}, "values": {"band_gap_eV": 1.6, "gap_type": "indirect", "valence_top_at": "H", "conduction_bottom_at": "Γ", "least_direct_gap_eV": 2.35, "least_direct_gap_at": "Γ", "band_gap_with_spin_orbit_eV": 1.58}, "ground_state": {"method": "r²SCAN", "program": "dft", "energy_above_hull_meV_per_atom": 131, "band_gap_eV": 0.69, "magnetic_order": "none"}, "notes_on_the_results": {"notes": ["The gap with spin–orbit coupling is HSE06's, less the 0.02 eV that the coupling takes from the gap in r²SCAN on this structure."]}, "run_times": {"this_property": ["HSE06 single point with band energies (8 atoms, 144 k-points, bands at 3 k-points): 25 s on 16 vCPUs (Intel Xeon).", "r²SCAN+SOC single point with band energies (8 atoms, 144 k-points, with a search for the band edges over many further k-points): 11 s on 16 vCPUs (AMD EPYC).", "Together these used 9.6 vCPU-minutes.", "Of these, the runs added for a study of the band edges with spin–orbit coupling (methods run: r²SCAN+SOC) used 2.9 vCPU-minutes.", "A calculation may also rest on runs that weren't added for it."]}}